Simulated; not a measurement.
{"formula": "AcMo(PO4)2", "space_group": "P-3", "property": "magnetic ground state among collinear orders", "method": {"name": "r²SCAN+U (U = 2.7 eV on Mo)", "program": "dft", "known_error": "On oxides and halides with a U in our tests, it told rightly whether a magnet has a net moment or is an antiferromagnet in 158 of 184, missed measured ordered moments by 0.3 μB on average, and gave an order to 10 of 11 that really have none."}, "notes": ["The moments are spins alone, and a site's is that within a sphere whose radius is about 0.4 of its atom's shortest bond. That holds only a third to three quarters of a 4d or 5d ion's spin.", "The values with spin–orbit coupling rest on a further run, with no atom moved and the spins started along c. All the others leave it out.", "The gap in r²SCAN+U may be too narrow, but a U on Mo or W can also open a gap in a crystal that is really a metal."], "caution": "Some of these results are doubtful; see the notes after them.", "values": {"magnetic_order": "ferromagnetic", "kind_of_order_is_decided_in_this_method": false, "net_moment_μB_per_formula_unit": 3.0, "magnetisation_T": 0.22, "site_moments_μB": {"Mo": 1.78}, "with_spin_orbit": {"sizes_of_spin_moments_μB": {"Mo": 1.78}, "net_spin_moment_μB_per_formula_unit": 3.0}, "without_it_on_the_same_k_points": {"sizes_of_spin_moments_μB": {"Mo": 1.78}, "net_spin_moment_μB_per_formula_unit": 3.0}, "list_of_orders": [{"order": "spins opposed in 2/3 of the Mo–Mo pairs at 4.98 Å and none at 7.38 Å", "energy_meV_per_magnetic_atom": -0.2}, {"order": "spins opposed in 2/3 of the Mo–Mo pairs at 4.98 Å and all at 7.38 Å", "energy_meV_per_magnetic_atom": -0.2}, {"order": "spins opposed in none of the Mo–Mo pairs at 4.98 Å and all at 7.38 Å", "energy_meV_per_magnetic_atom": -0.1}, {"order": "parallel spins", "energy_meV_per_magnetic_atom": 0}]}, "structure": {"cell": {"a": 4.98, "c": 7.383}, "sites": [["Ac", "1a", 0, 0, 0], ["Mo", "1b", 0, 0, 0.5], ["P", "2d", "1/3", "2/3", 0.2457], ["O", "2d", "1/3", "2/3", 0.0375], ["O", "6g", 0.0786, 0.3443, 0.3073]], "relaxed_in": "r²SCAN+U (U = 2.7 eV on Mo)", "starting_structure": "a calculated one from the Alexandria database"}, "ground_state": {"method": "r²SCAN+U", "program": "dft", "energy_above_hull_meV_per_atom": 17}, "notes_on_the_results": {"notes": ["By their coarse meshes of k-points, the list's energies can be several meV off.", "The lowest orders that were compared lie within 1 meV per magnetic atom of each other, so in this method the crystal would order only below about 10 K, if at all, unless other pairs of spins couple more strongly.", "The magnetic order is undecided, since the lowest states are too close to rank with confidence. One of them has opposed spins and no net moment, and the values are for another.", "No state is clearly lower than this one, of those found from five collinear starts. The list's distances and energies, per Mo, are from rougher runs with fewer k-points, on the structure relaxed from parallel spins. With the full k-points, and relaxed only where that promised a gain, the best other state lies 0.2 meV per Mo lower. That is so slight that parallel spins are shown by convention. The gap depends on the order: in r²SCAN+U and on the same k-points, another state, with opposed spins and no net moment, has a gap that is 0.07 eV wider. In the rougher runs, an opposed order at −0.2 meV per Mo has a gap in r²SCAN+U that is 0.14 eV wider than parallel spins'. The list leaves out the state without moments, which lies at +3085."]}}